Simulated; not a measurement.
{"compound": "Ir(C5Me5)(C6H6)", "formula": "C16H21Ir", "g_per_mol": 405.6, "ligands_with_charges_guessed_from_their_bond_lengths": {"C5Me5": "Cc1c(C)c(C)[c-](C)c1C, bound by 5 C", "C6H6": "c1ccccc1, bound by 4 C"}, "crystal": "The start is a measured structure (at 296 K, Paul D. Zeits et al., 2012, doi:10.1039/c2cc32150e; COD 7108104). As it's used here, it's in P-1 and is made of molecules, with 4 C16H21Ir in a primitive cell.", "method": "Plane-wave PAW DFT in VASP 6.6.1, at 520 eV, without spin–orbit coupling. rev-vdW-DF2 relaxed the crystal, with its cell and in its starting symmetry unless a mode at Γ proved clearly unstable, and the free molecule. r²SCAN-D4, r²SCAN+rVV10 and, in all but the dearest crystals, PBE0-D4 are single points on those structures. The compound is taken to stay this crystal and to evaporate whole: melting, other crystal forms, the loss of a ligand and decomposition weren't calculated, so a value doesn't show that it can be sublimed. Each molecule is in a cube that keeps it over 9 Å from its images, with a dipole correction. The crystal's k-mesh is 2×2×1 for its energies, in a primitive cell of 8.3×11.3×14.6 Å, and repeats over at least 10.5 Å for its relaxation. PBE0's exact exchange is cut off at 7 Å in both phases. No larger or smaller molecule was tried in the vapour. Its vibrations weren't calculated, so it has no vapour pressure, and the crystal's stability is untested.", "known_errors": ["In a check against measurements, rev-vdW-DF2 met our marks for enthalpies and temperatures, but missed our mark for changes between like compounds. They're mostly halides, carbonyls, cyclopentadienyls and β-diketonates, with no amide or alkoxide. Some vibrations, single points and gases' shapes were redone after its first scores.", "On 69 measured crystals the enthalpy's mean error was 13% in rev-vdW-DF2, 13% in r²SCAN-D4, 19% in r²SCAN+rVV10 and 11% in PBE0-D4, with biases of +8%, +3%, +17% and +3%. Part of that is the measurements', as two of one compound differ by 13% on average, in the 39 that have several. In rev-vdW-DF2 the change between 92 like pairs was off by 14 kJ/mol (81% of its mean size), with the right sign in 40 of the 53 changes of 10 kJ/mol or more.", "On 29, the kelvins at which a measured pressure is reached were off by 8%, 12%, 8% and 12%, in that order of methods, and the pressures by a mean 1.0, 1.6, 1.0 and 1.7 powers of ten. For the 16 metal-organics, hypothetical packings included, log10 of the calculated pressure over the measured one averaged +1.2, +1.9, +0.1 and +2.4, and 9 M(acac)3's entropies of sublimation were 12 to 20% too high, which r²SCAN+rVV10's high enthalpies offset.", "Hypothetical packings were off by 24% in 25 enthalpies and 15% in 6 temperatures, in rev-vdW-DF2. The worst temperature, ZrBr4's, was off by -44%.", "A second DFT program, our DFT code, repeated 44 early crystals' static energies on the same structures. It differed by a mean 1.5% in r²SCAN+rVV10, but was always lower in rev-vdW-DF2: by 4 to 7% for compounds with carbon, and by up to 18% for halides.", "In small crystals, 680 eV (six tested) or finer grids (five) moved the static energies by 0.6% at most. Another 3 Å on the least vacuum and the mesh's least repeat (eleven) moved them by up to 0.3%, or 2% in SbI3. A larger cell for the vibrations moved six crystals' entropies by up to 1.6%, and their lowest optical modes by up to 7%, but in 39 whose first cell had forces of over 0.04 eV/Å it moved the entropy by up to 6%, and in 17 of those a low mode by 10 to 58%. ", "For a random 30 early molecules of over 35 atoms, a longer search of the gas's shapes, from another seed, gained at most 0.6 kJ/mol (0.3% of the static energy). "], "spin": {"net_unpaired_electrons": "0", "about": "No other spin of the crystal's own molecule was calculated."}, "sublimation": [{"change": "Ir(C5Me5)(C6H6), crystal → Ir(C5Me5)(C6H6), gas", "static_energy_kJ_per_mol": {"rev-vdW-DF2": 100.2, "r²SCAN-D4": 92.3, "r²SCAN+rVV10": 105.4, "PBE0-D4": 89.6, "range": "15.8 kJ/mol, 16% of their mean size"}, "enthalpy_at_298_K_kJ_per_mol_guessed_as_2RT_less": {"rev-vdW-DF2": 95.3, "r²SCAN-D4": 87.3, "r²SCAN+rVV10": 100.4, "PBE0-D4": 84.6, "range": "15.8 kJ/mol, 17% of their mean size"}}], "parts_of_the_first_static_energy_kJ_per_mol": {"parting_the_rigid_molecules_in_rev-vdW-DF2": 106.4, "their_relaxing_in_the_gas_in_rev-vdW-DF2": -6.2, "the_D4_term_of_r²SCAN-D4": 66.9, "the_D4_term_of_PBE0-D4": 108.4}, "in_rev-vdW-DF2": {"mean_bonds_Å": {"measured": {"Ir–C": 2.185}, "relaxed_crystal": {"Ir–C": 2.199}, "gas": {"Ir–C": 2.194}}, "crystal": {"density_g_per_cm3": 1.981, "short_contacts_between_molecules_Å": {"C···H": 2.68, "H···H": 2.11, "C···C": 3.43, "Ir···C": 4.37}, "space_group": "P-1", "hall_symbol": "-P 1", "cell_Å_and_degrees": [8.344, 11.328, 14.629, 88.191, 88.734, 79.778], "fractional_sites": "Ir 0.3837 0.7183 0.1037; Ir 0.2551 0.7149 0.6041; C 0.6982 0.7059 0.2065; C 0.7127 0.7855 0.1382; C 0.0764 0.5559 0.1180; C 0.0966 0.7119 0.9359; C 0.1340 0.7175 0.2867; C 0.2075 0.9562 0.9854; C 0.2140 0.9666 0.2064; C 0.5777 0.6270 0.1901; C 0.6049 0.7786 0.0597; C 0.5855 0.5732 0.0996; C 0.6012 0.6578 0.0268; C 0.1246 0.6768 0.1117; C 0.1385 0.7453 0.0291; C 0.1567 0.7481 0.1875; C 0.1856 0.8571 0.0524; C 0.1917 0.8614 0.1517; C 0.9487 0.7074 0.7157; C 0.8939 0.7780 0.6433; C 0.6482 0.5650 0.5993; C 0.5368 0.7298 0.4254; C 0.5055 0.7094 0.7779; C 0.2897 0.9630 0.4924; C 0.2959 0.9600 0.7118; C 0.1094 0.6293 0.7003; C 0.0049 0.7632 0.5621; C 0.1316 0.5649 0.6140; C 0.0734 0.6398 0.5369; C 0.5350 0.6829 0.6003; C 0.4804 0.7554 0.5214; C 0.4668 0.7463 0.6806; C 0.3736 0.8623 0.5521; C 0.3703 0.8601 0.6515; H 0.7772 0.6909 0.2660; H 0.8051 0.8430 0.1352; H 0.1225 0.5058 0.1806; H 0.1236 0.5017 0.0589; H 0.9423 0.5649 0.1199; H 0.1418 0.6165 0.9228; H 0.1448 0.7658 0.8815; H 0.9625 0.7273 0.9289; H 0.0155 0.7666 0.3120; H 0.2293 0.7420 0.3294; H 0.1335 0.6211 0.2979; H 0.1040 0.9765 0.9385; H 0.3192 0.9338 0.9431; H 0.2146 0.0393 0.0209; H 0.2769 0.9373 0.2707; H 0.2883 0.0239 0.1686; H 0.0964 0.0237 0.2245; H 0.5452 0.5715 0.2479; H 0.5923 0.8510 0.0074; H 0.5753 0.4802 0.0872; H 0.6036 0.6346 0.9549; H 0.8784 0.6999 0.7789; H 0.7732 0.8344 0.6402; H 0.6292 0.5127 0.5394; H 0.6316 0.5100 0.6610; H 0.7763 0.5783 0.5974; H 0.6608 0.7505 0.4148; H 0.4588 0.7849 0.3747; H 0.5424 0.6348 0.4092; H 0.6006 0.7565 0.8028; H 0.5517 0.6123 0.7852; H 0.3982 0.7314 0.8233; H 0.1790 0.0098 0.5267; H 0.2526 0.9304 0.4274; H 0.3683 0.0299 0.4758; H 0.2554 0.9254 0.7780; H 0.1885 0.0158 0.6802; H 0.3829 0.0200 0.7264; H 0.1711 0.5819 0.7597; H 0.9798 0.8285 0.5051; H 0.1912 0.4715 0.6076; H 0.0853 0.6087 0.4669"}, "gas": {"Ir(C5Me5)(C6H6)": {"search": "The learned potential OrbMol-v2 relaxed 24 shaken starts, with any groups turned, and no other isomer tried. DFT relaxed the shape that it has in the crystal's start, and the potential's lowest. They ended within 0.3 kJ/mol. One ring was then turned halfway to its next atom and it was relaxed again, which gained under 0.3 kJ/mol, if anything.", "ligand_atoms_at_bonding_distance": "Ir has 9 C", "dipole_D": 2.53, "structure_Å": "Ir -0.044 -0.256 -0.062; C 0.849 -2.675 1.530; C 1.774 -2.600 0.560; C -2.882 1.615 -0.412; C -0.682 1.795 -2.720; C -1.362 1.495 2.397; C 2.202 1.786 -1.341; C 1.792 1.734 1.843; C -0.414 -1.955 1.224; C 1.349 -1.811 -0.625; C -0.981 -2.166 -0.115; C 0.004 -2.086 -1.147; C -1.399 1.590 -0.220; C -0.413 1.670 -1.254; C -0.709 1.514 1.051; C 0.893 1.645 -0.630; C 0.719 1.596 0.810; H 0.950 -3.284 2.432; H 2.725 -3.139 0.570; H -3.402 1.079 0.394; H -3.174 1.150 -1.365; H -3.264 2.652 -0.419; H -1.610 1.278 -3.006; H 0.136 1.368 -3.317; H -0.789 2.854 -3.016; H -1.565 2.522 2.749; H -0.721 1.006 3.144; H -2.320 0.956 2.375; H 2.462 2.851 -1.475; H 2.173 1.323 -2.338; H 3.016 1.311 -0.775; H 1.523 1.209 2.771; H 2.742 1.308 1.492; H 1.971 2.795 2.097; H -1.133 -1.821 2.038; H 2.113 -1.555 -1.367; H -2.044 -2.308 -0.320; H -0.243 -2.161 -2.208"}}}, "run_times": ["r²SCAN single point on a molecule, to choose its spin, in VASP (38 atoms): 53 s on 16 vCPUs (AMD EPYC).", "rev-vdW-DF2 relaxation of a crystal and its cell in VASP (152 atoms): 2,226 s on 16 vCPUs (Intel Xeon).", "single points on a crystal, up to r²SCAN+rVV10, in VASP (152 atoms): 684 s on 16 vCPUs (AMD EPYC).", "single points on a crystal, up to PBE0, in VASP (152 atoms): 3,608 s on 16 vCPUs (AMD EPYC).", "rev-vdW-DF2 single point on a molecule in its crystal's shape, in VASP, 2 runs (38 atoms): 90 to 99 s each on 16 vCPUs (AMD EPYC).", "a search of a molecule's shapes, with the learned potential OrbMol-v2 (38 atoms): 88 s on 8 vCPUs (Intel Xeon).", "rev-vdW-DF2 relaxation of a molecule in VASP, 3 runs (38 atoms): 576 to 1,259 s each on 16 vCPUs (AMD EPYC).", "single points on a molecule, up to r²SCAN+rVV10, in VASP (38 atoms): 369 s on 16 vCPUs (AMD EPYC).", "single points on a molecule, up to PBE0, in VASP (38 atoms): 179 s on 16 vCPUs (Intel Xeon)."]}